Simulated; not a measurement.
{"formula": "MgAu5Ga", "space_group": "P4/mmm", "property": "optical response and colour of a metal", "method": {"name": "r²SCAN", "program": "dft", "known_error": "In our tests on 21 metals, its reflectance near 633 nm missed the measured one by 4 percentage points in the median, but by 19 to 28 in copper, TiN and AuAl₂, and in an earlier test by 38 in VN."}, "notes": ["The spectrum is that of independent particles, without local fields or spin–orbit coupling. The free electrons' damping isn't calculated, but taken as 0.1 eV. The transitions between bands are smeared by 0.1 eV, and their lifetimes, which would smooth peaks and dips, are left out.", "A reflectance is a flat surface's at normal incidence, and the colour is that of its mirror reflection in daylight. They and ε are means over polarisations. The film is free-standing and has that mean ε, and the sunlight is AM1.5G. The sphere is far smaller than the wavelength, and a value for a range is a mean over photon energy.", "r²SCAN puts the filled d bands of Au too high, so any transitions from them begin too low, in a true metal by some tenths of an eV.", "The lowest plasmon is taken as the first energy at which ε₁ rises through zero with an ε₂ under 2, or under 5 if that zero is sharp."], "caution": "The crystal's structure or ground state is in some doubt; see the notes after the results.", "values": {"unscreened_plasma_energy_of_free_electrons_eV": 7.97, "least_unscreened_plasma_energy_over_polarisations_eV": 7.25, "polarisation_of_plasmon_and_onset": "across c", "lowest_plasmon_eV": null, "interband_onset_eV": null, "reflectance_percent": {"450 nm": 57, "550 nm": 78, "633 nm": 82, "650 nm": 82}, "permittivity_at_633_nm": {"ε1": -17, "ε2": 8.8}, "interband_ε2": {"0.5 eV": 53, "0.75 eV": 33, "1 eV": 29, "1.25 eV": 18, "1.5 eV": 12, "2 eV": 7.6, "3 eV": 6.8, "5 eV": 4.6}, "plasmonic_quality_−ε1/ε2_at_633_nm": 2.0, "colour_CIELAB": {"L*": 90, "a*": -2, "b*": 15, "C*": 15}, "sunlight_absorbed_by_an_opaque_piece_percent": 19, "daylight_through_a_10_nm_film_percent": 40, "width_of_hyperbolic_range_eV": 0.0, "absorption_of_a_small_sphere_in_water_um2_per_um3": {"400 to 700 nm": 25, "700 to 1350 nm": 1.9}, "mean_interband_ε2_from_800_to_2500_nm": 27}, "structure": {"cell": {"a": 4.182, "c": 7.216}, "sites": [["Mg", "1a", 0, 0, 0], ["Au", "1c", 0.5, 0.5, 0], ["Au", "4i", 0, 0.5, 0.2806], ["Ga", "1b", 0, 0, 0.5]], "relaxed_in": "r²SCAN", "starting_structure": "a calculated one from the Alexandria database"}, "ground_state": {"method": "r²SCAN", "program": "dft", "energy_above_hull_meV_per_atom": 61, "magnetic_order": "none"}, "notes_on_the_results": {"notes": ["The free electrons' plasma energy is 7.97 eV (8.3 across c and 7.2 along c). The plasmon is given for light polarised across c, where the crystal conducts best. That polarisation's ε₁ first rises through zero at 7.88 eV, but with an ε₂ of 3.0 that is too damped to count as a plasmon. With such a loss a zero counts only if its width is under a fifth of its energy, and this one's width is more than that energy. That polarisation has no plasmon up to 23 eV.", "Up to 8 eV, the mean ε₂ of the transitions between bands has a local peak of 7.7 at 2.8 eV. For light polarised across c, the ε₂ of the transitions between bands is already over 1 at 0.3 eV, the lowest energy that is looked at, so no onset is given.", "At 633 nm, by axis, ε is −19 + 7.3i across c and −14 + 12i along c. Depending on the polarisation, it reflects 86% across c and 73% along c, a contrast of 12 points by the unrounded values.", "The absorption of a small sphere of it in water has no strong, clear peak between 0.5 and 5 eV, but rises to 89 μm² per μm³ by 5 eV. The sphere's plasmon needs ε₁ near −3.5 and a small ε₂.", "From 5.71 eV to 6.09 eV, ε₁ is negative for one polarisation and positive for another, and that is the widest of several such stretches. But to count as hyperbolic it has to be larger in size than ε₂ in both, and no such range is 0.05 eV wide. Within that stretch it comes nearest at 5.84 eV, where ε is −0.24 + 4.1i across c and 0.18 + 4.1i along c.", "The remaining notes are on the crystal's structure and ground state.", "Another structure of this formula, one from Alexandria in space group P4/mmm too but with its atoms arranged differently, lies 39 meV per atom below the crystal."]}, "run_times": {"this_property": ["r²SCAN single point with independent-particle optics (7 atoms, 486 k-points, 100 bands, k·p interpolation between the k-points): 71 s on 4 vCPUs (Intel Xeon)."]}}